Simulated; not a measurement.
{"formula": "KYCu2As2", "space_group": "P-3m1", "property": "band gap", "method": {"name": "HSE06, without phonons or spin–orbit coupling", "program": "dft", "known_error": "In our tests HSE06 closed several narrow gaps, of up to 0.3 eV, and an optical one of 0.75 eV. A zero can also be false where the real crystal has a lower symmetry."}, "values": {"band_gap_eV": 0.0}, "structure": {"cell": {"a": 4.144, "c": 8.765}, "sites": [["K", "1a", 0, 0, 0], ["Y", "1b", 0, 0, 0.5], ["Cu", "2d", "1/3", "2/3", 0.2887], ["As", "2d", "1/3", "2/3", 0.7102]], "relaxed_in": "r²SCAN", "starting_structure": "a calculated one from the Open Quantum Materials Database"}, "ground_state": {"method": "r²SCAN", "program": "dft", "energy_above_hull_meV_per_atom": 0, "band_gap_eV": 0.0, "magnetic_order": "none"}, "notes_on_the_results": {"notes": ["The valence and conduction bands overlap, by at least 0.09 eV."]}, "run_times": {"this_property": ["HSE06 single point with band energies (6 atoms, 144 k-points, bands at 3 k-points): 17 s on 16 vCPUs (AMD EPYC)."]}}